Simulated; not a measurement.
{"formula": "LaCuSe2", "space_group": "P2_1/c", "property": "point defect", "of": {"defect": "F on Se's site", "site": ["Se", "4e", 0.0901, 0.7249, 0.4985]}, "method": {"name": "r²SCAN supercell at one k-point, searched from several starting structures in PBEsol, corrected for its size, and set against HSE06's band edges", "program": "VASP 6.6.1, with our DFT code for the band edges and the permittivity, and pydefect 0.10.1 for the correction"}, "notes": ["Charges from +1 to −1 were calculated, in a supercell of 48 atoms whose images lie 10.2 Å apart. There, at one mean-value k-point, away from Γ, VASP relaxed twelve defect structures with PBEsol, and then, with r²SCAN, the best at each charge that the defect held. A relaxation stops, often at its first step in the second functional, once it is predicted to gain under 4 meV more in the first or 8 meV in the second, and that gain is counted. One that runs out of steps may have up to 50 meV left. The size correction (after Kumagai and Oba) uses a static permittivity of 17 to 21 by axis. Of two sites it is on the one that is lowest at a charge of +1, by 0.57 eV in PBEsol. Its other charges were started only there, and on another site its levels may differ.", "F₂ is taken as no richer than at 1000 K and 1 bar, and all else is at 0 K.", "Only the nearest neighbours are listed, so longer bonds may be left out.", "The remaining notes are on the crystal's structure and ground state.", "r²SCAN puts Cu's and Ag's filled d levels too high, so such a compound's gap is typically 0.6 to 1.1 eV too narrow, and can close."], "caution": "Some of these results are doubtful; see the notes after them.", "structure": {"cell": {"a": 6.853, "b": 7.596, "c": 7.24, "beta": 97.26}, "sites": [["La", "4e", 0.191, 0.0503, 0.2999], ["Cu", "4e", 0.4314, 0.6571, 0.452], ["Se", "4e", 0.0901, 0.7249, 0.4985], ["Se", "4e", 0.4088, 0.1144, 0.7229]], "relaxed_in": "r²SCAN", "starting_structure": "a measured one from the Crystallography Open Database"}, "values": {"host_band_gap_eV": 1.72, "stable_charges": [1, 0], "transition_levels": [{"charges": "+1/0", "above_valence_band_eV": 1.71, "below_conduction_band_eV": 0.02, "kind": "shallow donor"}], "formation_energy_with_fermi_level_at_valence_band_top_eV": {"+1": 0.69, "0": 2.4, "-1": 4.35}, "formation_energy_with_fermi_level_in_mid_gap_eV": 1.55, "growth_for_these_energies": {"favours_the_defect": "most", "chemical_potentials_from_elements_at_0_K_eV": {"F": -4.34, "Se": -0.48}, "in_equilibrium_with": ["elemental Cu", "solid LaSeF from the Materials Project"]}}, "ground_state": {"method": "r²SCAN", "program": "our DFT code", "energy_above_hull_meV_per_atom": 0, "magnetic_order": "none"}, "notes_on_the_results": {"notes": ["Aligned by the mean electrostatic potential, HSE06's valence-band top lies 0.42 eV below r²SCAN's, and its conduction-band bottom 0.09 eV above r²SCAN's, whose gap is 1.21 eV with the supercell's settings. Unless it is said below, a deep level stays put while those edges move, so its depth changes by that edge's shift.", "The level (+1/0) is shallow: no deeper state of its electron was found by a search that began in PBEsol, and a hydrogen-like model with a calculated band mass of 0.43 free-electron masses binds it by roughly 0.016 eV. No negative state was found to be stable in the gap (though the crossing (+1/−1) lies only 0.11 eV inside the conduction band).", "At a charge of +1, it has 2 La at 2.40 Å, where Se had 1 Cu at 2.46 Å and 4 La at 2.98 to 3.08 Å (of which 2 La are now 3.32 to 3.91 Å away and 1 Cu is now 3.54 Å away), and lies 0.9 Å off the site.", "At a charge of −1 it or the atoms near it can rearrange, but the best such structure that was found misses being stable by 0.23 eV where it comes nearest: it has 3 La at 2.41 to 2.55 Å, where Se had 1 Cu at 2.46 Å and 4 La at 2.98 to 3.08 Å (of which 1 La is now 3.96 Å away and 1 Cu is now 3.13 Å away), and lies 1.3 Å off the site, and one Cu atom has moved 1.0 Å off its site.", "Much of the conduction-band bottom lies on La, whose 4f levels r²SCAN misplaces, so the defect's levels are less sure than usual. At a charge of −1 the extra electrons spread widely from each of the search's usual starting structures that settled in PBEsol, whose conduction band lies too low. So four distorted starting structures were relaxed again at a k-point where that band lies 0.21 eV higher. The lowest structure that kept those electrons localised was relaxed in r²SCAN at the usual k-point, and kept them there too."], "on_the_method": {"known_error": "Twenty donors' levels were 0.15 eV from measured ones on average, but the seven deeper than 0.1 eV were 0.4 off and the worst 1.4; formation energies were 0.5 eV off for Schottky and Frenkel pairs, nearly all in halides, and a like calculation of neutral oxygen vacancies was 0.8 eV off."}}, "run_times": {"this_property": ["Our DFT code, r²SCAN single point (16 atoms, 36 k-points): 19 s on 4 vCPUs (AMD EPYC).", "Our DFT code, HSE06 single point with band energies (16 atoms, 40 k-points, bands at 1 k-point): 4.7 min on 16 vCPUs (AMD EPYC).", "Our DFT code, r²SCAN single point with band energies (16 atoms, 60 k-points, bands at 4 k-points): 26 s on 4 vCPUs (AMD EPYC).", "Our DFT code, r²SCAN DFPT Γ-point phonons, permittivity and Born charges with their ground state (16 atoms, 60 k-points, further k-points of its own for the field's response): 4.2 min on 16 vCPUs (AMD EPYC).", "pydefect, finite-size charge corrections, 12 runs: 1 to 2 s each on 4 vCPUs, summing to 22 s.", "Its runs, timed or not, include those on the perfect crystal, and any on an element, but not those behind its hull of competing phases."]}}